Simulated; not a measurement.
{"formula": "YbBi2O4Br", "space_group": "P4/mmm", "property": "lattice thermal conductivity", "of": {"temperature_K": 300}, "method": {"name": "the phonons' Boltzmann equation with three-phonon, four-phonon and isotope scattering but none by spins, and wave-like tunnelling between branches, on forces from r²SCAN", "program": "The DFT code, phono3py 4.13 and FourPhonon 1.3, with our own scripts for the force constants", "known_error": "In our test of r²SCAN near 300 K on 44 crystals that are bonded in three dimensions, it lay typically 13% above single crystals' measured values and 50% above polycrystals', and one in ten was off by a factor of 2. None of those was a metal or a magnet, or held hydrogen."}, "notes": ["The conductivity is a mean over directions, for the perfect lattice as it is at 0 K, whether or not that survives to this temperature.", "The force constants were fitted to the forces in 48 randomly displaced supercells, with Born charges found by perturbation theory with PBEsol+U, on the crystal as relaxed in that, with a U of 5.4 eV on Yb.", "The strongest bonds set the cubic forces' share, which says little of a loosely held atom.", "The carriers' medians are weighted by the heat that each mode carries, and that of the free path needn't be the product of the other two. These medians follow whichever modes still carry the heat, so more scattering can raise them.", "The carriers' speed along a direction is only its part that way, and the figures that name no direction are of the mean.", "Branches are counted from the lowest at each wavevector.", "The phonons' mesh has 1,125 wavevectors, and a listed mode's share of the heat is that of all its equivalent wavevectors together. The modes nearest Γ also stand for the longer waves that the mesh misses, so their shares, and those of the lowest frequencies, depend on the mesh.", "Tunnelling between branches is in the conductivity, and is left out of the shares of the heat and of the medians.", "The heat capacity and the diffusivity too are the vibrations' alone.", "Wavevectors q are in the reciprocal axes of the conventional cell.", "The vibrations are calculated without spin–orbit coupling, which can shift them with such heavy atoms.", "The remaining notes are on the crystal's structure and ground state.", "r²SCAN binds trivalent Yb too weakly, by about 0.6 eV for each Yb atom beyond its usual error, and divalent YbCl₂ by 0.4, in our tests against measurement. It also puts Yb's filled 4f levels too high, which narrows the gap of a compound of divalent Yb or closes it.", "Beside the open 4f shell of trivalent Ce, Eu or Yb, the gap in r²SCAN usually opens at the 4f levels, and was 4 to 8 times too narrow in our tests on five oxides.", "r²SCAN can choose the wrong magnetic order, or give one to a crystal that really has none."], "caution": "Some of these results are doubtful; see the notes after them.", "values": {"conductivity_W_per_m_K": 7.1, "conductivity_by_axis_W_per_m_K": {"a": 9.9, "b": 9.9, "c": 1.6}, "isotopically_pure_conductivity_W_per_m_K": 7.1, "conductivity_in_100_nm_grains_W_per_m_K": 5.0, "conductivity_by_axis_within_one_100_nm_grain_W_per_m_K": {"a": 7.1, "b": 7.1, "c": 0.89}, "frequency_below_which_heat_is_carried_in_100_nm_grains_cm-1": {"50%": 72, "90%": 323}, "percent_of_heat_by_the_lowest_three_branches_in_100_nm_grains": 52, "lattice_thermal_diffusivity_mm2_per_s": 3.4, "isochoric_heat_capacity_MJ_per_m3_K": 2.07, "heat_carriers": {"median_free_path_nm": 32, "median_speed_km_per_s": 2.1, "median_lifetime_ps": 16, "percent_of_heat_capacity_that_carries_half_the_heat": 2.7}, "heat_carriers_along_the_best_direction": {"median_speed_km_per_s": 1.9, "median_lifetime_ps": 14, "percent_of_heat_capacity_that_carries_half_the_heat": 1.8}, "heat_carriers_along_the_worst_direction": {"median_speed_km_per_s": 1.4, "median_lifetime_ps": 39, "percent_of_heat_capacity_that_carries_half_the_heat": 0.13}, "frequency_below_which_heat_is_carried_cm-1": {"50%": 58, "90%": 297}, "percent_of_heat_by_frequency_cm-1": {"0 to 50": 45, "50 to 100": 34, "100 to 150": 8, "150 to 200": 1, "200 to 250": 1, "250 to 300": 3, "300 to 350": 5, "over 350": 5}, "percent_of_heat_by_branch": {"1": 19, "2": 26, "3": 19, "4": 5, "5": 4, "6": 3, "7 to 24": 24}, "modes_that_carry_the_most_heat": [{"branch": 2, "at": "q = (1/15, 0, 0)", "equivalent_wavevectors": 4, "frequency_cm-1": 18, "speed_km_per_s": 3.0, "lifetime_ps": 120, "percent_of_heat": 2.9}, {"branch": 3, "at": "q = (1/15, 1/15, 1/5)", "equivalent_wavevectors": 8, "frequency_cm-1": 43, "speed_km_per_s": 4.0, "lifetime_ps": 35, "percent_of_heat": 2.5}, {"branch": 1, "at": "q = (1/15, 0, 1/5)", "equivalent_wavevectors": 8, "frequency_cm-1": 20, "speed_km_per_s": 2.0, "lifetime_ps": 110, "percent_of_heat": 2.2}, {"branch": 3, "at": "q = (1/15, 0, 0)", "equivalent_wavevectors": 4, "frequency_cm-1": 25, "speed_km_per_s": 4.3, "lifetime_ps": 47, "percent_of_heat": 2.2}, {"branch": 3, "at": "q = (1/15, 1/15, 0)", "equivalent_wavevectors": 4, "frequency_cm-1": 40, "speed_km_per_s": 4.5, "lifetime_ps": 44, "percent_of_heat": 2.0}, {"branch": 2, "at": "q = (2/15, 1/15, 1/5)", "equivalent_wavevectors": 16, "frequency_cm-1": 33, "speed_km_per_s": 2.6, "lifetime_ps": 38, "percent_of_heat": 1.9}, {"branch": 2, "at": "q = (2/15, 1/15, 0)", "equivalent_wavevectors": 8, "frequency_cm-1": 31, "speed_km_per_s": 2.8, "lifetime_ps": 53, "percent_of_heat": 1.6}, {"branch": 3, "at": "q = (1/15, 0, 1/5)", "equivalent_wavevectors": 8, "frequency_cm-1": 31, "speed_km_per_s": 3.2, "lifetime_ps": 30, "percent_of_heat": 1.6}], "heat_capacity_weighted_anharmonic_linewidth_percent_of_frequency": 2.5, "cubic_forces_at_classical_thermal_displacements_percent_of_harmonic": 15, "four_phonon_percent_of_heat_carrying_phonons_scattering": 10, "tunnelling_percent_of_conductivity": 3}, "structure": {"cell": {"a": 3.853, "c": 9.241}, "sites": [["Yb", "1a", 0, 0, 0], ["Bi", "2h", 0.5, 0.5, 0.2667], ["O", "4i", 0, 0.5, 0.1462], ["Br", "1b", 0, 0, 0.5]], "relaxed_in": "r²SCAN", "starting_structure": "a measured one from the Crystallography Open Database"}, "ground_state": {"method": "r²SCAN", "program": "dft", "energy_above_hull_meV_per_atom": 0, "magnetic_order": "antiferromagnetic"}, "notes_on_the_results": {"notes": ["The forces are those of the antiferromagnetic state that was calculated, at 0 K. Its spins then have less symmetry than the crystal, so the fit averages the force constants over their domains, and misses the harmonic forces by 1.8%. Heat that the spins carry is left out, and so is their scattering of phonons. That scattering would lower the lattice's part, above all where the spins are disordered. In our test at 300 K, MnF₂, MnO and MnTe, and NiO and Fe₂O₃ with a U, came out at 0.7 to 1.4 times their measured conductivities, but Cr₂O₃ at 3.4 times.", "The conductivity would be 18% higher without four-phonon scattering, and 1% lower in the relaxation-time approximation.", "Our own correction for the longest sound waves, which phono3py's mesh samples poorly, gives 7% of the conductivity.", "The grains' walls are taken to scatter every phonon. The conductivity in grains includes 0.23 W/(m K) of tunnelling, which was calculated again with the walls' scattering added to the modes' widths. The values by axis within one grain include tunnelling.", "Tunnelling isn't calculated again for the mean values without four-phonon scattering and with one isotope of each element, but is held at 0.23 W/(m K).", "By the fitted force constants, the lowest optical mode at Γ is 58 cm⁻¹, moving the atoms mostly perpendicular to c, with 95% of its kinetic energy on Bi; and the lowest mode of the waves that double the cell, at Z, is 25 cm⁻¹, moving the atoms mostly perpendicular to c, with 64% of its kinetic energy on Bi and 27% on Yb. Under 40 cm⁻¹ the fit can be off by tens of cm⁻¹, and can hide a weak instability. A mode can be low because its atoms are heavy, so these shares needn't show which atom is held most loosely.", "A separate calculation of its harmonic spectrum, by frozen waves, found no imaginary mode at its own wavevectors."]}, "run_times": {"this_property": ["Drawing of randomly displaced supercells: 2 s on 4 vCPUs (AMD EPYC).", "r²SCAN single point, 52 runs (spin-polarised): from 21 s (48 atoms, 2×2×2 k-mesh) to 2.1 min (80 atoms, 18 k-points) on 16 vCPUs (AMD EPYC), summing to 41 min.", "PBEsol+U single point, 4 runs (16 atoms, spin-polarised): from 11 s (24 k-points, light settings) to 22 s (40 k-points) on 4 vCPUs (AMD EPYC), summing to 66 s.", "PBEsol+U search for the lowest filling of the orbitals, 2 runs (16 atoms, 8 k-points, spin-polarised, light settings): 8 to 32 s each on 4 vCPUs (AMD EPYC).", "PBEsol+U relaxation (16 atoms, 40 k-points, spin-polarised, 6 steps): 66 s on 4 vCPUs (AMD EPYC).", "PBEsol+U relaxation (16 atoms, 160 k-points, spin-polarised, 2 steps): 28 s on 16 vCPUs (AMD EPYC).", "PBEsol+U single point with band energies, 2 runs (16 atoms, 160 k-points, spin-polarised): 19 s (bands at 24 k-points) and 27 s (bands at 64 k-points) on 16 vCPUs (AMD EPYC).", "PBEsol+U DFPT permittivity and Born charges with their ground state (16 atoms, 84 k-points, 504-point k-mesh for the field's response in a reduced basis, spin-polarised): 6.7 min on 16 vCPUs (AMD EPYC).", "phono3py and FourPhonon, phonon Boltzmann transport with three-phonon scattering and randomly sampled four-phonon processes, after a fit of force constants to given forces (8 atoms, 1,125 three-phonon q-points): 1.9 min on 16 vCPUs (AMD EPYC).", "Together these used 14 vCPU-hours."]}}